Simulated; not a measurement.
{"formula": "LaAcMgO4", "space_group": "Cmcm", "property": "effective masses", "method": {"name": "r²SCAN without spin–orbit coupling or phonons, as the bare bands' conductivity masses, averaged over each edge's carriers at 300 K", "program": "The DFT code and BoltzTraP2 26.3.1", "known_error": "In our tests against HSE06 with spin–orbit coupling, r²SCAN's mean masses were 8% off for the electrons of 12 semiconductors and 13% off for the holes of nine, which were mostly too light."}, "notes": ["A carrier's mass is the harmonic mean over directions.", "The distance to the next band is the least at one k-point, among the states within 0.1 eV of the edge.", "Spin–orbit coupling on its heavy atoms can change the masses markedly.", "Coordinates of k are in the reciprocal axes of the conventional cell.", "The remaining notes are on the crystal's structure and ground state.", "The gap in r²SCAN is typically 20 to 30% too narrow, by our tests."], "values": {"electron_mass_mₑ": 0.55, "electron_masses_by_direction_mₑ": {"along a": 0.49, "along c": 0.49, "along b": 0.76}, "electron_density_of_states_mass_mₑ": 0.56, "effective_density_of_conduction_states_at_300_K_per_cm3": 1e+19, "conduction_bottom_at": "zone-boundary point k = (0, 1, 0)", "distance_to_the_next_conduction_band_eV": 1.5, "hole_mass_mₑ": 1.7, "hole_masses_by_direction_mₑ": {"along b": 0.71, "along c": 4.4, "along a": 6.0}, "hole_density_of_states_mass_mₑ": 5.4, "effective_density_of_valence_states_at_300_K_per_cm3": 3.2e+20, "valence_top_at": "near k = (0.15, 0, 0.18)", "distance_to_the_next_valence_band_eV": 0.13}, "structure": {"cell": {"a": 5.544, "b": 12.856, "c": 5.555}, "sites": [["La", "4c", 0, 0.1144, 0.25], ["Mg", "4c", 0, 0.7475, 0.25], ["Ac", "4c", 0, 0.3879, 0.25], ["O", "4c", 0, 0.5787, 0.25], ["O", "4c", 0, 0.9304, 0.25], ["O", "8d", 0.25, 0.25, 0]], "relaxed_in": "r²SCAN", "starting_structure": "a calculated one from the Alexandria database"}, "ground_state": {"method": "r²SCAN", "program": "dft", "energy_above_hull_meV_per_atom": 32, "magnetic_order": "none"}, "run_times": {"this_property": ["r²SCAN single point with band energies, 3 runs (14 atoms, 48 k-points): from 12 s (bands at 1 k-point) to 26 s (bands at 62 k-points) on 4 vCPUs (Intel Xeon), summing to 56 s.", "r²SCAN single point with band energies, 4 runs (14 atoms, 48 k-points): from 9 s (bands at 253 k-points) to 71 s (bands at 320 k-points) on 16 vCPUs, summing to 2.2 min.", "BoltzTraP2, band interpolation and Boltzmann transport (14 atoms, 5 bands, 579 irreducible k-points): 17 s on 4 vCPUs (AMD EPYC).", "Together these used 40 vCPU-minutes."]}}